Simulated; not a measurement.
{"formula": "BiAsSe3", "space_group": "P2_1/m", "property": "point defect", "of": {"defect": "Se vacancy", "site": ["Se", "2e", 0.577, 0.25, 0.3692]}, "method": {"name": "HSE06 supercell at one k-point, with the atoms held where r²SCAN+rVV10 left them after a search in PBEsol, and corrected for its size", "program": "VASP 6.6.1, with our DFT code for the band gap and the permittivities, our DFT code for the step to the valence-band top, and pydefect 0.10.1 for the correction", "known_error": "Seven anion vacancies' levels were 0.5 eV from measured ones on average. Any check of this hybrid's levels against measurement, here or in the notes, used r²SCAN's step from the supercell's highest filled level to the valence-band top. None was repeated with the hybrid's own step, which is used here. That step is calculated in our DFT code, and is taken to be the same in VASP."}, "notes": ["The remaining notes are on the crystal's structure and ground state.", "The ground state's two gaps alone don't show whether spin–orbit coupling has inverted the bands.", "Without spin–orbit coupling, the gap in r²SCAN+rVV10 of a compound of Pb, Bi or Po can be far wider than the real one, as it is in PbTe and Bi₂Te₃.", "With spin–orbit coupling a gap in r²SCAN+rVV10 is usually too narrow, unless the bands are inverted, so it needn't be nearer the real one than the gap without."], "caution": "Some of these results are doubtful; see the notes after them.", "structure": {"cell": {"a": 6.305, "b": 3.93, "c": 10.842, "beta": 96.2}, "sites": [["Bi", "2e", 0.1861, 0.25, 0.1335], ["As", "2e", 0.2596, 0.25, 0.4812], ["Se", "2e", 0.577, 0.25, 0.3692], ["Se", "2e", 0.7568, 0.25, 0.055], ["Se", "2e", 0.9303, 0.25, 0.6738]], "relaxed_in": "r²SCAN+rVV10", "starting_structure": "a calculated one from the Alexandria database"}, "values": {"host_band_gap_eV": 0.74, "stable_charges": [2, 0], "further_charges_may_be_stable": true, "transition_levels": [{"charges": "+2/0", "above_valence_band_eV": 0.55, "below_conduction_band_eV": 0.19}]}, "ground_state": {"method": "r²SCAN+rVV10", "program": "our DFT code", "energy_above_hull_meV_per_atom": 66, "magnetic_order": "none"}, "notes_on_the_results": {"notes": ["By its imaginary polar vibration the perfect crystal would distort at 0 K, and these numbers are for the undistorted form.", "Charges from +2 to 0 were calculated, in a supercell of 50 atoms whose images lie 10.1 Å apart. There, at one mean-value k-point, away from Γ, VASP relaxed nine defect structures with PBEsol, and then, with r²SCAN+rVV10, the best at each charge that the defect held. A relaxation stops, often at its first step in the second functional, once it is predicted to gain under 4 meV more in the first or 8 meV in the second, and that gain is counted. One that runs out of steps may have up to 50 meV left. The size correction (after Kumagai and Oba) uses a static permittivity taken as 15 to over 200 by axis. In our DFT code's perturbation theory with r²SCAN a polar vibration is imaginary, at 72i cm⁻¹, so the crystal has no static permittivity of its own, and that vibration is taken as real and very soft. Of three sites it is on the one that is lowest at a charge of +2, by 0.02 and 0.12 eV in PBEsol. Its other charges were started only there, and on another site its levels may differ.", "VASP then ran HSE06 on three of the defect's structures and on the perfect cell, with the atoms held. Those are the states that were stable in r²SCAN or might become so, and the hybrid hasn't tested any other charge. The valence-band top is the perfect cell's highest level, moved by HSE06's own step from its k-point to the true top, and the gap of 0.7 eV is HSE06's by our DFT code. These values leave out spin–orbit coupling, which narrows the ground state's gap by 0.38 eV. The step from the perfect cell's highest filled level to the valence-band top is 0.36 eV, by two HSE06 runs in our DFT code on r²SCAN+rVV10's structures: the perfect supercell at its one k-point, and the crystal's own cell on a k-mesh. Having only one k-point shifts that level, usually downwards through the exact exchange, and counting the step from it cancels that error.", "As the Fermi level rises through the gap, the defect's charge goes from +2 to 0. (+2/0) lies 0.55 eV above the valence-band top and 0.19 eV below the conduction-band bottom. It takes more than one electron at once (negative U), and there the charge +1 lies 0.19 eV higher by a hydrogen-like estimate. No negative state was found to be stable in the gap.", "Counting from the valence-band top, the study from r²SCAN+rVV10's energies, in the same gap, has (+2/0) at 0.45 eV.", "At a charge of +2, its 3 nearest As (at first 2.45 to 2.68 Å away) move by up to 0.4 Å outwards. At a charge of 0, its 3 nearest As (at first 2.45 to 2.68 Å away) move by up to 0.3 Å outwards and 0.6 Å inwards.", "No run was made at a negative charge, since the search stops where PBEsol shows no level of the defect's own for more electrons, so such a state isn't ruled out."]}, "run_times": {"this_property": ["Our DFT code, r²SCAN single point, 2 runs (10 atoms): 9 s (36 k-points) and 19 s (150 k-points) on 4 vCPUs (AMD EPYC).", "Our DFT code, r²SCAN single point with band energies (10 atoms, 80 k-points, bands at 144 k-points): 12 s on 16 vCPUs (AMD EPYC).", "Our DFT code, r²SCAN single point with band energies (10 atoms, 80 k-points, bands at 42 k-points): 21 s on 4 vCPUs (AMD EPYC).", "Our DFT code, HSE06 single point with band energies (10 atoms, 70 k-points, bands at 6 k-points): 4.1 min on 16 vCPUs (AMD EPYC).", "Our DFT code, r²SCAN single point with band energies (10 atoms, 72 k-points, bands at 4 k-points): 13 s on 4 vCPUs (AMD EPYC).", "Our DFT code, r²SCAN DFPT Γ-point phonons, permittivity and Born charges with their ground state (10 atoms, 80 k-points, 576-point k-mesh for the density and further k-points of its own for the field's response): 4.9 min on 16 vCPUs (AMD EPYC).", "pydefect, finite-size charge corrections, 10 runs: 2 to 4 s each on 4 vCPUs, summing to 28 s.", "Our DFT code, HSE06 single point of the perfect supercell for the step to the valence-band top (50 atoms, 1 k-point): 26 s on 16 vCPUs (Intel Xeon).", "Our DFT code, HSE06 single point with band edges for the step to the valence-band top (10 atoms, 84 k-points): 24 s on 16 vCPUs (Intel Xeon).", "Its runs, timed or not, include those on the perfect crystal, and the semilocal search for the defect's structures."]}}